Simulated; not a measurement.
{"formula": "Cd2GeSiAs4", "space_group": "I-4", "property": "surface energy and band edges", "of": {"face": "(1 0 1)", "terminations": ["As, with Ge at 0.46 Å beneath it as cut", "Cd, with As at 0.70 Å beneath it as cut"]}, "method": {"name": "r²SCAN+rVV10 on a slab", "program": "dft"}, "notes": ["The cut breaks 8.1 Cd–As (2.63 to 2.64 Å) and 2.7 Ge–As (2.44 Å) bonds per nm², for the two new faces together.", "The slab's two sides differ, so its energy and stress are their means, and any pair of numbers is in the order of the terminations.", "The slab is bare and stoichiometric. A learned potential (PET-OMat) chose its cut."], "caution": "Some of these results are doubtful; see the notes after them.", "values": {"mean_surface_energy_J_per_m2": null, "ionisation_energy_eV": null, "electron_affinity_eV": null}, "structure": {"cell": {"a": 5.927, "c": 11.061}, "sites": [["Cd", "2a", 0, 0, 0], ["Cd", "2c", 0, 0.5, 0.25], ["Ge", "2b", 0, 0, 0.5], ["Si", "2d", 0, 0.5, 0.75], ["As", "8g", 0.2158, 0.2557, 0.6278]], "relaxed_in": "r²SCAN+rVV10", "starting_structure": "a calculated one from the Open Quantum Materials Database", "slab": {"atoms": 32, "thickness_A": 20.9, "surface_cell": {"a": 5.93, "b": 6.94, "gamma": 115.3}}}, "ground_state": {"method": "r²SCAN+rVV10", "program": "dft", "energy_above_hull_meV_per_atom": 0, "magnetic_order": "none"}, "notes_on_the_results": {"notes": ["As cut, the slab has an electric field inside, from a polar cut or from charge that passes between its sides, and it wasn't relaxed. Another termination of this face needn't have one. Such a field tilts a slab's levels, and makes its energy depend on its thickness. So its figures are unreliable, and none is given as a value.", "The remaining notes are on the crystal's structure and ground state.", "At its size, the gap in r²SCAN+rVV10 is typically 20 to 40% too narrow, by our tests, and can be under half the real one."], "on_the_method": {"known_error": "None applies, since it gives no value."}}, "run_times": {"this_property": ["The learned potential PET-OMat, first guess at the structure, which DFT may not use (8 atoms): 14 s on 4 vCPUs (AMD EPYC).", "The learned potential PET-OMat, screening and relaxations of candidate slabs, 4 runs (at most 128 atoms): from 63 s (1 face) to 5.9 min (14 faces) on 16 vCPUs (AMD EPYC), summing to 9.6 min.", "r²SCAN+rVV10 single point, 31 runs: from 19 s (16 atoms, 105 k-points) to 5.2 min (96 atoms, 25 k-points, cell with vacuum) on 16 vCPUs, summing to 44 min.", "r²SCAN+rVV10 single point, 3 runs (8 atoms): from 23 s (225 k-points) to 34 s (175 k-points) on 4 vCPUs (AMD EPYC), summing to 88 s.", "r²SCAN+rVV10 relaxation in a fixed cell, 6 runs (cell with vacuum): from 52 s (24 atoms, 16 k-points, 7 steps) to 2.5 min (64 atoms, 8 k-points, 7 steps) on 16 vCPUs (AMD EPYC), summing to 10 min.", "r²SCAN+rVV10 single point with band energies, 3 runs (cell with vacuum): from 1.7 min (40 atoms, 25 k-points, bands at 20 k-points) to 6.7 min (64 atoms, 15 k-points, bands at 22 k-points) on 16 vCPUs (AMD EPYC), summing to 13 min.", "r²SCAN+rVV10 single point with band energies, 2 runs (8 atoms, bands at 1 k-point): 11 s (75 k-points) and 12 s (5×5×5 k-mesh) on 4 vCPUs (AMD EPYC).", "HSE06 single point with band energies (8 atoms, 75 k-points, bands at 2 k-points): 38 s on 16 vCPUs (AMD EPYC).", "HSE06 single point (24 atoms, 9 k-points, cell with vacuum): 7.2 min on 16 vCPUs (AMD EPYC).", "HSE06 single point, 2 runs (48 atoms, 6 k-points, cell with vacuum): 26 to 28 min each on 32 vCPUs (AMD EPYC).", "Together these used 51 vCPU-hours.", "These runs were for 8 cuts of its faces together."]}}